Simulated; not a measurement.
{"formula": "Cu2ZnSi0.917Ge0.083Te4", "space_group": "I-42m", "property": "random alloy", "of": {"alloy": "Cu2ZnSi1-xGexTe4", "x": 0.083}, "method": {"name": "r²SCAN+rVV10 on a special quasirandom cell of 96 atoms, at 0 K and without the entropy of mixing; the gap is HSE06's without spin–orbit coupling, self-consistent on one k-point, plus what a dense mesh adds in the end members, and with degenerate band edges averaged", "program": "The DFT code, and icet 4.0 for the arrangement", "known_error": "In our tests on 80 compounds of Cu or Ag, HSE06 missed the measured gap by 0.35 eV on average, and was usually too narrow."}, "notes": ["The gap with spin–orbit coupling is HSE06's, less the 0.16 eV that the coupling takes from the end members' gaps in r²SCAN+rVV10, in proportion.", "In our tests two codes' mixing energies differed by up to 1.3 meV per atom, which here would be 0.14 eV in the interaction parameter.", "The cell holds a single Ge atom, so it shows an isolated impurity and no clusters.", "The distances are means over each shared site's 4 nearest atoms.", "Coordinates of k are in the reciprocal axes of the conventional cell."], "values": {"band_gap_eV": 0.94, "band_gap_with_spin_orbit_eV": 0.78, "gap_type": "indirect", "valence_top_at": "Γ", "conduction_bottom_at": "zone-boundary point k = (0.5, 0.5, 0)", "least_direct_gap_eV": 1.07, "bowing_at_this_x_eV": 0.62, "end_members_gaps_in_this_structure_eV": {"Cu2ZnSiTe4": 1.04, "Cu2ZnGeTe4": 0.39}, "mixing_energy_meV_per_atom": 0.1, "interaction_parameter_eV_per_shared_site": 0.011, "formation_energy_eV_per_atom": -0.206, "density_g_per_cm3": 5.81, "volume_Å3_per_atom": 26.23, "volume_above_vegards_law_percent": 0.0, "mean_nearest_neighbour_distances_Å": {"Si–Te": 2.55, "Ge–Te": 2.63}}, "structure": {"cell": {"a": 5.952, "c": 11.848}, "sites": [["Cu", "4d", 0, 0.5, 0.25], ["Zn", "2a", 0, 0, 0], [{"Si": 0.917, "Ge": 0.083}, "2b", 0, 0, 0.5], ["Te", "8i", 0.2428, 0.2428, 0.37]], "relaxed_in": "r²SCAN+rVV10", "starting_structure": "one between the relaxed Cu2ZnSiTe4 and Cu2ZnGeTe4, both begun in the structure of Cu2ZnSiTe4, which is a calculated one from the Materials Project"}, "ground_state": {"method": "r²SCAN+rVV10", "program": "dft", "energy_above_hull_meV_per_atom": 11}, "notes_on_the_results": {"notes": ["Among measured and predicted phases the hull is of Cu3SiTe4 (I-42m), ZnTe (F-43m), Si2Te3 (P1), Cu3GeTe4 (I-42m) and Cu4Si (P2_13), and lies 11 meV per atom below the end members in this structure, from which the mixing energy is taken.", "The structure is the supercell's average, in Cu2ZnSiTe4's symmetry, and the atoms lie up to 0.07 Å from its sites. A learned potential took the relaxation's first steps, and DFT finished it.", "The formation energy is relative to fcc Cu, hcp Zn, diamond Si, diamond Ge and trigonal Te."]}, "run_times": {"this_property": ["r²SCAN+rVV10 single point, 4 runs (8 atoms): from 8 s (75 k-points, spin-polarised) to 12 s (256 k-points) on 4 vCPUs (AMD EPYC), summing to 40 s.", "r²SCAN+rVV10 relaxation (8 atoms, 5×5×5 k-mesh, 5 steps): 19 s on 4 vCPUs (Intel Xeon Platinum 8375C).", "r²SCAN+rVV10 single point with band energies, 2 runs (8 atoms, 147 k-points): 13 s (bands at 7 k-points) and 21 s (bands at 70 k-points) on 4 vCPUs.", "r²SCAN+rVV10+SOC single point with band energies (8 atoms, 75 k-points, bands at 8 k-points): 35 s on 4 vCPUs (AMD EPYC).", "r²SCAN+rVV10+SOC single point with band energies (8 atoms, 75 k-points, with a search for the band edges over many further k-points): 22 s on 16 vCPUs (Intel Xeon).", "The learned potential PET-MAD, first guess at the structure, which DFT may not use (8 atoms): 11 s on 4 vCPUs (AMD EPYC).", "r²SCAN+rVV10 single point, 7 runs (8 atoms): from 10 s (147 k-points, light settings) to 21 s (432 k-points) on 4 vCPUs (AMD EPYC), summing to 1.7 min.", "r²SCAN+rVV10 relaxation, 2 runs: 10 s (8 atoms, 200 k-points, 5 steps) and 2.4 min (96 atoms, 2×2×2 k-mesh, 4 steps) on 16 vCPUs (AMD EPYC).", "r²SCAN+rVV10 single point with band energies, 3 runs: from 12 s (8 atoms, 200 k-points, bands at 112 k-points) to 41 s (96 atoms, 1 k-point, bands at 3 k-points) on 16 vCPUs (AMD EPYC), summing to 75 s.", "r²SCAN+rVV10 single point with band energies, 3 runs (8 atoms): from 8 s (12 k-points, bands at 3 k-points) to 16 s (200 k-points, bands at 14 k-points) on 4 vCPUs (AMD EPYC), summing to 34 s.", "The learned potential PET-MAD, relaxations of the shaken end members, with the choice of their supercell (96 atoms): 45 s on 4 vCPUs (AMD EPYC).", "HSE06 single point with band energies, 4 runs (8 atoms, bands at 3 k-points): from 20 s (12 k-points) to 24 s (75 k-points) on 16 vCPUs (AMD EPYC), summing to 88 s.", "icet and the learned potential PET-MAD, search for a special quasirandom structure, and its relaxation to start DFT from (96 atoms): 34 s on 4 vCPUs (AMD EPYC).", "r²SCAN+rVV10+SOC single point with band energies, 2 runs (8 atoms, 12 k-points, bands at 3 k-points): 22 s each on 4 vCPUs (AMD EPYC).", "HSE06 single point with unfolded bands (96 atoms, 1 k-point, bands at 2 k-points): 62 min on 32 vCPUs (AMD EPYC).", "Together these used 35 vCPU-hours.", "Of these, the runs added for a random alloy's supercell (methods run: r²SCAN+rVV10, a learned potential, HSE06, r²SCAN+rVV10+SOC) used 35 vCPU-hours.", "A calculation may also rest on runs that weren't added for it.", "Its runs, timed or not, include those on its pure end members."]}}